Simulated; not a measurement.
{"formula": "Na2Zn2(C2O4)3·2H2O", "space_group": "P2_1/c", "property": "band gap under pressure", "method": {"name": "r²SCAN+rVV10, from cells of slightly less and more volume with the shape and atoms relaxed, at 0 K", "program": "dft", "known_error": "In our tests of r²SCAN on nine mostly stiff crystals without moments, the gap's dE/d ln V was on average 1.0 eV from the measured one and its dE/dP 7 meV per GPa, though a soft crystal's error per GPa can be many times that."}, "notes": ["The remaining notes are on the crystal's structure and ground state.", "The gap in r²SCAN+rVV10 is typically 20 to 30% too narrow, by our tests."], "structure": {"cell": {"a": 5.868, "b": 15.463, "c": 6.774, "beta": 99.73}, "sites": [["Na", "4e", 0.0292, 0.1852, 0.1883], ["Zn", "4e", 0.2339, 0.0993, 0.789], ["H", "4e", 0.3295, 0.0257, 0.1425], ["H", "4e", 0.4551, 0.1185, 0.1523], ["C", "4e", 0.0063, 0.5374, 0.0761], ["C", "4e", 0.2953, 0.6506, 0.7121], ["C", "4e", 0.4471, 0.7332, 0.7444], ["O", "4e", 0.0813, 0.6626, 0.6694], ["O", "4e", 0.0982, 0.1057, 0.4837], ["O", "4e", 0.1187, 0.5251, 0.2486], ["O", "4e", 0.3144, 0.0856, 0.0932], ["O", "4e", 0.343, 0.2241, 0.7708], ["O", "4e", 0.3537, 0.698, 0.2831], ["O", "4e", 0.4016, 0.5797, 0.7308]], "relaxed_in": "r²SCAN+rVV10", "starting_structure": "a calculated one from the Materials Project"}, "values": {"gap_slope_with_pressure_meV_per_GPa": -44.9, "gap_slope_with_log_volume_eV": 1.26, "least_direct_gap_slope_with_log_volume_eV": 1.23, "hydrostatic_bulk_modulus_GPa": 28.0}, "ground_state": {"method": "r²SCAN+rVV10", "program": "dft", "energy_above_hull_meV_per_atom": 71, "band_gap_eV": 3.8, "magnetic_order": "none"}, "notes_on_the_results": {"notes": ["With 2% less and more volume (steps of 0.02 in ln V), and the shape and atoms relaxed, the pressure changes by +0.58 and −0.54 GPa, which is a bulk modulus of 28.0 GPa. Each 1% of volume changes a by 0.11%, b by 0.10% and c by 0.84%, and the angles too.", "The r²SCAN+rVV10 gap changes by −27 meV when squeezed and by +23 meV when stretched, so dE/d ln V is 1.26 eV and dE/dP is −44.9 meV per GPa.", "The least direct gap changes by −27 meV when squeezed and by +22 meV when stretched, so its dE/d ln V is 1.23 eV and its dE/dP is −44.1 meV per GPa."]}, "run_times": {"this_property": ["r²SCAN+rVV10 relaxation in a fixed cell, 7 runs (56 atoms, 72 k-points): from 76 s (4 steps) to 3.1 min (7 steps) on 16 vCPUs (Intel Xeon), summing to 14 min.", "r²SCAN+rVV10 single point with band energies, 3 runs (56 atoms, 16 k-points, bands at 49 k-points): 23 to 57 s each on 16 vCPUs (Intel Xeon), summing to 1.9 min.", "Together these used 4.2 vCPU-hours."]}}